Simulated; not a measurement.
{"formula": "Sc5RuZn4", "space_group": "P4/mmm", "property": "plasma frequency and Fermi velocity", "method": {"name": "r²SCAN", "program": "The DFT code and BoltzTraP2 26.3.1", "known_error": "In our tests on 28 metals, its plasma frequencies missed the measured ones by 13% in the median and were mostly too high, most of all in the magnets Fe and FeSn, at 1.7 and 2.6 times the measured."}, "notes": ["BoltzTraP2 interpolated the bands from 128 irreducible k-points. The sums over the Fermi surface are at 300 K, without spin–orbit coupling. The plasma frequency is Drude's, unscreened. All electrons are taken to have one mean free path λ, which isn't calculated. Correlations that make electrons heavier are left out."], "structure": {"cell": {"a": 3.298, "c": 16.595}, "sites": [["Sc", "1a", 0, 0, 0], ["Sc", "2g", 0, 0, 0.2033], ["Sc", "2g", 0, 0, 0.4093], ["Ru", "1d", 0.5, 0.5, 0.5], ["Zn", "2h", 0.5, 0.5, 0.1007], ["Zn", "2h", 0.5, 0.5, 0.3051]], "relaxed_in": "r²SCAN", "starting_structure": "a calculated one from the Open Quantum Materials Database"}, "values": {"plasma_frequency_eV": 4.32, "rms_fermi_velocity_1e5_m_per_s": 4.53, "resistivity_times_mean_free_path_1e-16_ohm_m2": 13.0, "lowest_plasma_frequency_eV": 4.25, "highest_plasma_frequency_eV": 4.35, "resistivity_times_mean_free_path_along_best_axis_1e-16_ohm_m2": 12.7, "resistivity_times_mean_free_path_along_worst_axis_1e-16_ohm_m2": 13.7}, "ground_state": {"method": "r²SCAN", "program": "dft", "energy_above_hull_meV_per_atom": 3, "magnetic_order": "none"}, "notes_on_the_results": {"notes": ["The plasma frequency is 4.35 eV in the ab plane and 4.25 along c, with a root mean square of 4.32. On their own k-mesh, these sums have 0.63 states per eV and atom at the Fermi level.", "The resistivity times λ is 12.7 × 10⁻¹⁶ Ω m² in the ab plane and 13.7 along c, with a harmonic mean of 13.0."]}, "run_times": {"this_property": ["r²SCAN single point with band energies (10 atoms, 288 k-points, bands at 56 k-points): 17 s on 4 vCPUs (AMD EPYC).", "r²SCAN single point with band energies, 2 runs (10 atoms, 288 k-points): 11 s (bands at 128 k-points) and 17 s (bands at 320 k-points) on 16 vCPUs (AMD EPYC).", "BoltzTraP2, band interpolation and Boltzmann transport, 2 runs (10 atoms, 7 bands): 6 s (56 irreducible k-points) and 7 s (128 irreducible k-points) on 4 vCPUs (AMD EPYC).", "Together these used 9.5 vCPU-minutes."]}}